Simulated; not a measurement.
{"reaction": "Ir(allyl)(cod) → Ir(allyl) + cod", "what": "Loss of cod from (allyl)(1,5-cyclooctadiene)iridium as a neutral molecule, in the gas", "ligands": {"allyl": "allyl", "cod": "1,5-cyclooctadiene"}, "about": "Each species is calculated as one uncharged molecule in vacuum, in its lowest form found, whatever its form in a real solid, liquid or vapour. Molecules are chosen to fill series, and some have never been made.", "series": ["Loss of cod from Ir(cod)Z as a neutral molecule, in the gas"], "method": {"program": "The DFT code, in Gaussian basis sets, with all electrons and scalar relativity (X2C).", "structures": "Shapes, conformers and spins were searched with the learned potential OrbMol-v2. The lowest few of each spin were then relaxed in PBE0-D3(BJ), which also gave the harmonic vibrations. That used x2c-TZVPPall on C and H, and the energies' basis on other atoms.", "energies": "Single points on those structures, each with a search for lower electronic states, in x2c-TZVPPall (quadruple zeta from K on) with added diffuse functions, and with no counterpoise correction. Open shells are unrestricted, and so is a singlet where that lowers it. Each species has the spin that is lowest in ωB97M-V, which is the main method. ωB97M(2) is a double hybrid. Its second-order term can fail badly for a partly filled d shell, above all in the first row.", "CCSD(T)": "On restricted Hartree–Fock orbitals, in x2c-TZVPPall, plus MP2's change on going to x2c-QZVPPall with added diffuse functions. Hf to Hg instead have cc-pwCVTZ-PP and cc-pwCVQZ-PP, with core potentials. The valence is correlated, with any shells just under it, and the rest is frozen. It isn't extrapolated to a complete basis.", "thermal_terms": "An ideal gas at 1 bar, of rigid rotors with PBE0-D3(BJ)'s unscaled harmonic vibrations. The entropy of modes under about 100 cm⁻¹ is damped by Grimme's formula. Only one conformer counts, so entropies and free energies of floppy molecules are rough. All the methods share these terms, and the spin–orbit shift.", "charges_and_bond_orders": "Intrinsic charges and spin populations come from the DFT code's own form of intrinsic atomic orbitals, and bond orders are Wiberg–Mayer indices in similar orbitals.", "spin_orbit_coupling": "Its shift is that of self-consistent two-component PBE0, in a triple-zeta basis with spin–orbit core potentials on heavy atoms. A light degenerate radical has its first-order lowering instead, and a free F, Cl or Br atom has its hydride's shift plus that lowering (an atom's from the DFT code's built-in PBE atom)."}, "check_against_measurements": "This reaction counts as unchecked, as the check had too few cases like it. On 25 measured binding enthalpies of neutral ligands (mostly CO on transition metals, and amines and ethers on group 13), ωB97M-V is off by a mean of 13 kJ/mol (12%), and misses the marks that were set beforehand.", "check_of_the_search": "Of 139 random reactions that were searched again, with 2.5 times the effort and other random starts, 0 of 263 species and 2 of 32 saddles came out over 4 kJ/mol lower. The largest fall in a barrier was 41 kJ/mol (13%). The reaction enthalpies moved by a mean of 0.1 kJ/mol (0.04%). That leaves out 1 whose repeat hadn't ended.", "products_less_reactants": {"enthalpy_at_298_K_kJ_per_mol": {"ωB97M-V": 377.7, "PBE0-D3(BJ)": 390.6, "r²SCAN-D4": 398.2, "ωB97M(2)": 408.8, "CCSD(T)": 378.0}, "agreement": "The 5 values agree on its sign. They span 31 kJ/mol, or 8% of ωB97M-V's.", "its_parts_kJ_per_mol": {"ωB97M-V electronic energy": 381.5, "spin–orbit shift": -0.5, "PBE0-D3(BJ) zero-point energy": -5.4, "heating to 298 K": 2.1}, "PBE0-D3(BJ)_entropy_at_298_K_J_per_mol_K": 204, "ωB97M-V_Gibbs_energy_at_1_bar_kJ_per_mol": {"298 K": 317, "500 K": 276, "700 K": 236}, "D3(BJ)_dispersion's_part_of_PBE0's_value_kJ_per_mol": 26.6}, "the_broken_bond_in_PBE0-D3(BJ)": {"ligand": "cod", "binds": "by 4 of its 4 possible donor atoms", "distances_Å": {"Ir–C": [2.123, 2.127, 2.135, 2.14]}, "sum_of_those_bonds'_orders": 2.07, "ligand's_intrinsic_charge_e": -0.27, "ligand's_Bader_charge_e": -0.2, "electronic_energy_to_part_the_unrelaxed_fragments_kJ_per_mol": 554, "their_relaxation_afterwards_kJ_per_mol": {"the rest": -44, "the ligand": -115}}, "ceilings_on_the_rate": {"method": "A rough ceiling, as no path was searched: the equilibrium constant, times the rate at which the two products would rejoin if every collision of hard spheres 5 Å across did so, and at most kT/h. A barrier to rejoining, a change of spin or the need to line up makes the real rate lower, perhaps by powers of ten. It's the forward rate alone, in the high-pressure limit, so a small molecule at a reactor's pressure can be far slower, and a surface far faster. The rates aren't checked against measurements, and an error of 10 kJ/mol changes one 8-fold at 300 °C. The methods share their entropies, whose error can be tenfold too, and isn't in the spread.", "200 °C": {"log10_of_the_rate_per_s": {"ωB97M-V": -21.4, "PBE0-D3(BJ)": -22.8, "r²SCAN-D4": -23.7, "ωB97M(2)": -24.8, "CCSD(T)": -21.4}, "spread_across_methods_in_powers_of_ten": 3.4, "in_ωB97M-V": {"set_by": "the products' parting", "ΔH_kJ_per_mol": 375, "log10_of_the_prefactor_of_exp(−ΔH/RT)_per_s": 20.0}}, "300 °C": {"log10_of_the_rate_per_s": {"ωB97M-V": -14.2, "PBE0-D3(BJ)": -15.4, "r²SCAN-D4": -16.0, "ωB97M(2)": -17.0, "CCSD(T)": -14.2}, "spread_across_methods_in_powers_of_ten": 2.8, "in_ωB97M-V": {"set_by": "the products' parting", "ΔH_kJ_per_mol": 374, "log10_of_the_prefactor_of_exp(−ΔH/RT)_per_s": 19.9}}, "400 °C": {"log10_of_the_rate_per_s": {"ωB97M-V": -9.1, "PBE0-D3(BJ)": -10.1, "r²SCAN-D4": -10.7, "ωB97M(2)": -11.5, "CCSD(T)": -9.2}, "spread_across_methods_in_powers_of_ten": 2.4, "in_ωB97M-V": {"set_by": "the products' parting", "ΔH_kJ_per_mol": 372, "log10_of_the_prefactor_of_exp(−ΔH/RT)_per_s": 19.7}}}, "species": [{"species": "Ir(allyl)(cod)", "name": "(allyl)(1,5-cyclooctadiene)iridium", "formula": "C11H17Ir", "spin": "singlet", "spins_tried": ["singlet", "triplet"], "starts_relaxed": {"by the learned potential": 54, "by DFT, until clearly higher": 2}, "in_PBE0-D3(BJ)": {"bonds_to_the_centre": [{"ligand": "allyl", "count": 1, "binds": "by 3 of its 3 possible donor atoms", "distances_Å": {"Ir–C": [2.14, 2.143, 2.159]}, "sum_of_those_bonds'_orders": 1.28, "ligand's_intrinsic_charge_e": -0.36}, {"ligand": "cod", "count": 1, "binds": "by 4 of its 4 possible donor atoms", "distances_Å": {"Ir–C": [2.123, 2.127, 2.135, 2.14]}, "sum_of_those_bonds'_orders": 2.07, "ligand's_intrinsic_charge_e": -0.27}], "angles_degrees": {"allyl–Ir–cod": [165]}, "centre's_charge_e": {"intrinsic": 0.63, "Bader": 0.48}, "dipole_moment_D": 0.49, "highest_filled_level_eV": -5.84, "orbital_gap_eV": 4.6, "zero_point_energy_kJ_per_mol": 664.8, "entropy_at_298_K_J_per_mol_K": 444, "strongest_harmonic_infrared_bands_[cm⁻¹,km/mol]": [[369, 33], [3016, 97], [3066, 93], [3098, 36], [3146, 58]], "atoms_Å": "Ir 0.000 0.000 0.000; C -0.175 1.922 0.923; C 1.141 1.786 0.415; C 1.302 1.418 -0.943; H -0.323 2.069 1.986; H -0.929 2.395 0.291; H 1.978 1.697 1.101; H 2.290 1.183 -1.320; H 0.622 1.844 -1.682; C 1.288 -2.607 0.728; C 0.064 -2.576 1.653; C -0.646 -1.241 1.613; C -1.735 -0.968 0.759; C -2.296 -1.948 -0.241; C -1.210 -2.608 -1.097; C -0.016 -1.697 -1.304; C 1.132 -1.730 -0.484; H 1.510 -3.639 0.428; H 2.163 -2.254 1.279; H 0.382 -2.783 2.676; H -0.636 -3.370 1.388; H -0.580 -0.658 2.526; H -2.444 -0.215 1.099; H -2.911 -2.708 0.259; H -2.974 -1.394 -0.895; H -0.885 -3.550 -0.649; H -1.630 -2.874 -2.069; H 0.133 -1.353 -2.325; H 2.073 -1.425 -0.932"}}, {"species": "Ir(allyl)", "name": "(allyl)iridium", "formula": "C3H5Ir", "spin": "singlet", "spins_tried": ["singlet", "triplet", "quintet"], "starts_relaxed": {"by the learned potential": 38, "by DFT, until clearly higher": 3}, "in_PBE0-D3(BJ)": {"bonds_to_the_centre": [{"ligand": "allyl", "count": 1, "binds": "by 3 of its 3 possible donor atoms", "distances_Å": {"Ir–C": [2.0, 2.019, 2.019]}, "sum_of_those_bonds'_orders": 2.37, "ligand's_intrinsic_charge_e": -0.12}], "centre's_charge_e": {"intrinsic": 0.12, "Bader": 0.1}, "dipole_moment_D": 0.89, "highest_filled_level_eV": -5.27, "orbital_gap_eV": 3.32, "zero_point_energy_kJ_per_mol": 184.6, "entropy_at_298_K_J_per_mol_K": 299, "strongest_harmonic_infrared_bands_[cm⁻¹,km/mol]": [[516, 17], [816, 15], [999, 43], [3082, 41], [3169, 12]], "atoms_Å": "Ir 0.000 0.000 0.000; C -0.929 1.290 -1.245; C 0.474 1.598 -1.105; C 1.335 0.486 -1.434; H -1.304 0.820 -2.153; H -1.633 1.985 -0.791; H 0.837 2.509 -0.641; H 2.377 0.564 -1.129; H 1.190 -0.070 -2.359"}}, {"species": "cod", "name": "1,5-cyclooctadiene", "formula": "C8H12", "smiles": "C1=C\\CC/C=C\\CC/1", "spin": "singlet"}], "run_times": ["search over shapes, conformers and spins, with the learned potential OrbMol-v2, 3 runs (9 to 29 atoms): 30 to 454 s each on 4 vCPUs (AMD EPYC).", "PBE0-D3(BJ) relaxations and vibrations, in the DFT code (29 atoms): 309 s on 16 vCPUs (AMD EPYC).", "single points in four functionals, with PBE0's charges and bond orders, in the DFT code (29 atoms): 189 s on 16 vCPUs (AMD EPYC).", "PBE0-D3(BJ) relaxations and vibrations, in the DFT code (9 atoms): 252 s on 4 vCPUs (AMD EPYC).", "single points in four functionals, with PBE0's charges and bond orders, in the DFT code (9 atoms): 386 s on 4 vCPUs (AMD EPYC).", "PBE0-D3(BJ) relaxations and vibrations, in the DFT code (20 atoms): 44 s on 8 vCPUs (AMD EPYC).", "single points in four functionals, with PBE0's charges and bond orders, in the DFT code (20 atoms): 51 s on 8 vCPUs (AMD EPYC).", "PBE0 single points without and with spin–orbit coupling, in the DFT code, 2 runs (20 to 29 atoms): 7 to 22 s each on 8 vCPUs (AMD EPYC).", "CCSD(T) in a triple-zeta basis, and MP2 in a quadruple-zeta one, in the DFT code (29 atoms): 68 s on one H200.", "PBE0 single points without and with spin–orbit coupling, in the DFT code (9 atoms): 12 s on 4 vCPUs (AMD EPYC).", "CCSD(T) in a triple-zeta basis, and MP2 in a quadruple-zeta one, in the DFT code, 2 runs (9 to 20 atoms): 29 to 336 s each on 16 vCPUs (AMD EPYC).", "PBE0-D3(BJ) single points of the two unrelaxed fragments, in the DFT code (9 atoms): 19 s on 8 vCPUs (AMD EPYC)."]}